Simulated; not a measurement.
{"formula": "KLiY2Cl8", "space_group": "P2/m", "property": "refractive index and optical absorption", "method": {"name": "r²SCAN+rVV10 by independent particles, moved to HSE06's gap, without excitons, local fields, phonons or spin–orbit coupling", "program": "dft", "known_error": "In our tests on 54 crystals with direct gaps over 1.2 eV, it missed the refractive index measured below the gap by 3% on average, while Abbe numbers were about a quarter too high, and absorption near the edge was often only half the measured."}, "notes": ["The onsets rest on HSE06's gap, which is too narrow in such halides, and leave out excitons, which lower a real edge and so take back part of that error. In our tests on five, that gap lay from 1.5 eV under the measured edge of absorption to 0.3 above it.", "The remaining notes are on the crystal's structure and ground state.", "The gap of a halide in r²SCAN+rVV10 is typically 25 to 35% too narrow, by our tests."], "caution": "Some of these results are doubtful; see the notes after them.", "values": {"refractive_index_at_long_wavelengths": 1.7, "electronic_permittivity": 2.89, "refractive_index_at_589_nm": 1.73, "refractive_index_at_589_nm_by_polarisation": {"at 35° from a": 1.68, "along b": 1.74, "at 39° from c": 1.76}, "birefringence_at_long_wavelengths": 0.065, "birefringence_at_589_nm": 0.072, "abbe_number": 40, "onset_of_direct_absorption_at_1_per_μm_eV": 6.25, "onset_above_band_gap_eV": 0.72, "onset_of_direct_absorption_at_10_per_μm_eV": 6.44, "direct_absorption_at_589_nm_per_μm": 0, "efficiency_of_an_ideal_solar_cell_0.5_μm_thick_by_direct_absorption_percent": 0.0}, "structure": {"cell": {"a": 6.211, "b": 8.179, "c": 6.498, "beta": 94.18}, "sites": [["K", "1a", 0, 0, 0], ["Li", "1b", 0, 0.5, 0], ["Y", "2l", 0.5, 0.2588, 0.5], ["Cl", "2m", 0.2776, 0, 0.6325], ["Cl", "2n", 0.267, 0.5, 0.6533], ["Cl", "4o", 0.2478, 0.2835, 0.1672]], "relaxed_in": "r²SCAN+rVV10", "starting_structure": "a calculated one from the Alexandria database"}, "ground_state": {"method": "r²SCAN+rVV10", "program": "dft", "energy_above_hull_meV_per_atom": 66, "magnetic_order": "none"}, "notes_on_the_results": {"notes": ["Every transition is moved up by 0.92 eV, which makes the least direct gap 5.53 eV, as in HSE06. That is also its band gap.", "The transition across r²SCAN+rVV10's least direct gap, at Γ, is forbidden or nearly so: its Kane energy 2|p|²/m is under 0.01 eV. The first transition at that point whose mean Kane energy is 1 eV or more lies 1.08 eV higher.", "Direct absorption that is under 1 per μm, but can still matter in a thick piece, begins at the least direct gap of 5.53 eV.", "Some polarisation reaches 1 per μm at 5.68 eV, but from 5.82 to 6.09 eV none does, and only at 6.36 eV do they all. The first polarisation lies along b and the last at 28° from c, 90° apart. In between, the strongest absorption falls back to 0.72 per μm, at 5.88 eV.", "Up to 13 eV, the mean ε₂, smoothed by 0.1 eV, has peaks of 4.2 at 6.9 eV and 4.2 at 9.3 eV.", "A weaker band lies below the main absorption, and the onset at 1 per μm may be either's."]}, "run_times": {"this_property": ["HSE06 single point with band energies (12 atoms, 20 k-points, bands at 7 k-points): 19 s on 16 vCPUs (Intel Xeon).", "r²SCAN+rVV10 single point with independent-particle optics (12 atoms, 60 k-points, 114 bands, k·p interpolation between the k-points): 68 s on 4 vCPUs (Intel Xeon).", "r²SCAN+rVV10 single point with independent-particle optics (12 atoms, 60 k-points, 1 k-point for the optics, 43 empty bands): 36 s on 4 vCPUs (Intel Xeon).", "Together these used 12 vCPU-minutes."]}}